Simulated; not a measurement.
{"formula": "Fe2Co3Pt2", "space_group": "C2/m", "property": "plasma frequency and Fermi velocity", "method": {"name": "r²SCAN", "program": "The DFT code and BoltzTraP2 26.3.1", "known_error": "In our tests on 28 metals, its plasma frequencies missed the measured ones by 13% in the median and were mostly too high, most of all in the magnets Fe and FeSn, at 1.7 and 2.6 times the measured."}, "notes": ["BoltzTraP2 interpolated the bands from 1640 irreducible k-points. The sums over the Fermi surface are at 300 K, without spin–orbit coupling. The plasma frequency is Drude's, unscreened. All electrons are taken to have one mean free path λ, which isn't calculated. Correlations that make electrons heavier are left out.", "These are the figures of the magnetic order that is given, and can change much with that order.", "The remaining notes are on the crystal's structure and ground state.", "r²SCAN puts the magnetic metals Cr, Fe and Co too low in energy beside many of their compounds, so one that has been made can seem unstable, most of all where that element is among its competing phases.", "r²SCAN can give a metal moments that are too large, or that the real one lacks, and can choose the wrong order."], "values": {"plasma_frequency_eV": 5.16, "rms_fermi_velocity_1e5_m_per_s": 5.01, "resistivity_times_mean_free_path_1e-16_ohm_m2": 11.9, "lowest_plasma_frequency_eV": 4.92, "highest_plasma_frequency_eV": 5.61, "resistivity_times_mean_free_path_along_best_axis_1e-16_ohm_m2": 10.3, "resistivity_times_mean_free_path_along_worst_axis_1e-16_ohm_m2": 14.3, "spin_polarisation_of_current_percent": 62}, "structure": {"cell": {"a": 8.763, "b": 3.44, "c": 5.999, "beta": 98.63}, "sites": [["Fe", "4i", 0.1331, 0, 0.4322], ["Co", "2a", 0, 0, 0], ["Co", "4i", 0.4347, 0, 0.2791], ["Pt", "4i", 0.285, 0, 0.8414]], "relaxed_in": "r²SCAN", "starting_structure": "a calculated one from the Alexandria database"}, "ground_state": {"method": "r²SCAN", "program": "dft", "energy_above_hull_meV_per_atom": 109, "magnetic_order": "ferromagnetic"}, "notes_on_the_results": {"notes": ["The plasma frequency is 5.61 eV at 4° from the normal to the bc plane, 4.93 along b and 4.92 at 4° from c, with a root mean square of 5.16.", "The resistivity times λ is 10.3 × 10⁻¹⁶ Ω m² along a, 11.9 along b and 14.3 normal to the ab plane, with a harmonic mean of 11.9.", "The mean plasma frequency is 4.65 eV for the majority spin and 2.24 eV for the minority spin, which add in squares. In these sums the two spins have 0.13 and 0.39 states per eV and atom, with root-mean-square velocities of 9.03 and 2.51 × 10⁵ m/s. With one relaxation time, the current's spin polarisation is 62%, in favour of the majority spin."]}, "run_times": {"this_property": ["r²SCAN single point with band energies, 9 runs (7 atoms, 980 k-points, spin-polarised): from 20 s (bands at 410 k-points) to 29 s (bands at 320 k-points) on 16 vCPUs (AMD EPYC), summing to 3.9 min.", "BoltzTraP2, band interpolation and Boltzmann transport, 3 runs (7 atoms, 11 bands): from 29 s (218 irreducible k-points) to 40 s (1,640 irreducible k-points) on 4 vCPUs (Intel Xeon), summing to 99 s.", "Together these used 68 vCPU-minutes."]}}